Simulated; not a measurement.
{"property": "core-level binding energies and their shifts (XPS)", "surface": "TiN(111), with a full layer of NH in the places of the next N", "species": "H (hydrogen atom), adsorbed whole. It is bonded to 1 N of the surface.", "structure_from": "r²SCAN+rVV10 in our DFT code relaxed it, after a search with a learned potential. It's the lowest structure found in which the adsorbate stays whole, and its reactions, which may lead lower, weren't searched for. In that functional it lies at -2.10 eV from the clean slab and the free adsorbate.", "series": ["Core levels after adsorption of single atoms on TiN(111), with a full layer of NH in the places of the next N, changing the element", "Core levels after adsorption of H on NHx-ended nitrides, changing the nitride", "Core levels after adsorption of H on TiN(111), changing how the surface is ended"], "slab": "The slab was cut from the bulk crystal, with 7 atomic layers, of which 4 are Ti. The lowest 3 are held at the bulk's places. A held layer of O covers its back. Here its cell has 48 Ti, 48 N, 13 H and 12 O in all, on 0.93 nm², which makes 1.08 of the added species per nm². The full, ordered layer is an idealised ending.", "definition": "A binding energy is the energy that takes one electron out of that atom's core shell, with the other electrons relaxed and the nuclei held, as in the main line of an X-ray photoelectron spectrum (XPS). It counts from the Fermi level. For a shift from a gas, the clean face's work function is added. A shift is this line less the other, so that a positive one is a higher binding energy. Its initial-state part is the change in the depth of the shell's Kohn–Sham level without a hole, and its final-state part is the rest, which is negative where the hole is better screened. Satellites, multiplets and vibrations are left out.", "method": "Plane-wave PAW DFT in VASP 6.6.1, in r²SCAN, RPBE and PBEsol, all on that one structure, with a cutoff of 450 eV, real-space projectors, Gaussian smearing of 0.15 eV, a shifted 3×3 mesh, and the Coulomb kernel cut off across the vacuum. The PAW files are Ti_sv, N_GW, H and O. Each energy is the difference of two self-consistent total energies, with and without the hole (ΔSCF). The hole is spherical and has no spin, and the rest of the core is frozen. The runs have no spin. The electron goes to the Fermi level. Our own classical correction, for a charge and its mirror image with the calculated dipole, takes out the repulsion of the hole's periodic images. Charges are Bader's, from critic2, and count the hole's own. They're only a rough guide to a shift, since a hole makes its atom's basin swell, and the border between two atoms of one element moves easily. So a species' gain of Bader electrons overstates what the hole draws from the slab, most of all where its atom is bonded to the surface. A bond here is a distance within about 0.4 Å of the sum of two covalent radii.", "scale": "The calculation gives only differences, so each functional is made to match one measured line of each element, which no shift depends on: N 1s at 405.52 eV in NH3 gas (as given by Jana and Herbert, 2023); Ti 2p3/2 at 453.8 eV from the Fermi level in titanium (as given by the X-Ray Data Booklet).", "known_errors": "Our lab check was on faces of metals, clean and with atoms or small molecules. r²SCAN missed 19 measured shifts of the substrate's own top atoms by 0.07 eV on average, or 20% of their mean size (RPBE by 0.06 eV and PBEsol by 0.06 eV), and by 0.1 at most, and had the right sign in 15 of the 15 of 0.2 eV or more. It missed 34 binding energies by 0.20 eV on average, or 0.05% (RPBE by 0.26 eV and PBEsol by 0.27 eV), and by 0.7 at most. In a change of those from one species or surface to another it missed by 0.29 eV, or 23% of the changes' mean size. That met our own marks. It had no case like this one, with such a species on this sort of substrate, so these values' errors may be larger. The scale of Ti is set in a metallic crystal, and carries over to other materials less well. On such scales r²SCAN's binding energies of gases were off from measurements by -0.1 to +0.1 eV for Sn, -1.2 to -0.3 eV for Ti, -1.1 to -0.3 eV for Cr, +0.3 to +0.4 eV for Fe and +0.2 to +0.9 eV for Co (at most 0.3%), and no other element was tested. A distance between such a line and another element's has that error too, and shifts between like compounds should be surer. On the molecules by which we chose the PAW files, r²SCAN's shifts differed on average from those of all-electron PySCF, whose whole core relaxes, by 0.04 eV for N (1%; 8 molecules; 0.02 eV in the final-state part alone) and 0.09 eV for Ti (3%; 3 molecules; 0.10 eV in the final-state part alone). In tests on Al, Cu or Ru, a line moved by 0.02 eV on average and 0.07 at most with the holes twice as far apart, at the same coverage (6 holes, in PBEsol); by 0.01 eV on average and 0.02 at most with a finer k-mesh (6 holes, in PBEsol); by 0.04 eV on average and 0.14 at most with a cutoff of 600 eV and exact projectors (6 holes, in r²SCAN). At the top of a tall species the holes' distance moved one by 0.11 eV. No thicker slab of a metal was tested. No shift of a surface species from a free molecule was checked against measurements, and such a one also has the error of the face's vacuum level. The lines are for this coverage, and include the field of the species in the other cells. In three PBEsol tests outside metals, a quarter of the coverage moved a line by 0.14 to 0.37 eV, or 14 to 27% of the species' change to the vacuum level. A line also depends on its structure: bonds 0.02 Å shorter moved one molecule's Hf 4f by 0.22 eV.", "substrate": {"about": "Its own lines are of a hole in a supercell of 128 atoms of the bulk crystal, at the slab's calculated lattice. The scales' crystals have lattices of their own, so even a pure metal's line can differ a little from the one that sets its scale.", "binding_energy_eV": {"Ti 2p3/2": {"r²SCAN": 454.73, "RPBE": 454.75, "PBEsol": 454.76}, "N 1s": {"r²SCAN": 397.22, "RPBE": 397.22, "PBEsol": 397.43}}, "clean_face's_work_function_eV": {"r²SCAN": 2.43, "RPBE": 2.39, "PBEsol": 2.54}, "work_function_with_the_species_in_r²SCAN_eV": 2.32}, "lines": [{"line": "N 1s", "atom": "N1", "which_is": "surface N bonded to 2 H and 3 Ti", "atoms_like_it_with_itself": 1, "bond_lengths_ang": {"H": [1.02, 1.02], "Ti": [2.13, 2.26, 2.27]}, "hydrogen_bonds": ["donated to N, 2.31 Å from the H", "donated to N, 2.31 Å from the H"], "height_over_the_clean_face's_outermost_heavy_atom_ang": 0.2, "doubt": "With a hole in every cell the work function is under 2 eV, so the species probably draws too many electrons. In one such test, putting the holes twice as far apart cut those by 30%, and the line by 0.11 eV.", "binding_energy_eV": {"r²SCAN": 398.4, "RPBE": 398.26, "PBEsol": 398.35}, "shifts": [{"from": "the substrate's own line", "eV": {"r²SCAN": 1.18, "RPBE": 1.04, "PBEsol": 0.92}, "initial-state_part_in_r²SCAN_eV": -0.06, "final-state_part_in_r²SCAN_eV": 1.24}], "in_r²SCAN": {"bader_charge_without_and_with_the_hole_e": [-1.47, -1.4], "correction_for_the_hole's_images_already_included_eV": 0.0}}], "agreement_of_the_functionals": {"shifts_whose_sign_they_agree_on": 1, "shifts_whose_sign_they_disagree_on": 0, "their_mean_span": "0.26 eV, or 22% of the shifts' mean size"}, "clean_face's_top_atoms'_binding_energies_in_r²SCAN_eV": ["N bonded to H and 3 Ti, 0.0 Å deep: 396.56", "N bonded to 6 Ti, 2.3 Å deep: 397.12"], "structure": {"about": "In Å, with z along the outward normal. The atoms with lines are numbered, and the rest of the species and the slab's nearest atoms follow.", "cell_ang": [[10.347, 0.0, 0.0], [-5.174, 8.961, 0.0], [0.0, 0.0, 21.0]], "atoms": ["N1 0.00 0.00 0.00", "H 0.67 0.45 0.62", "H -0.71 -0.38 0.62", "Ti 0.84 -1.45 -1.31", "Ti -1.82 0.11 -1.33", "Ti 0.83 1.64 -1.33", "N 2.55 -1.41 -0.21", "N -0.04 -2.91 -0.20", "N -2.62 -1.39 -0.20", "N 2.52 1.58 -0.20", "N -0.90 -1.40 -2.50", "N 1.67 0.09 -2.50", "H 2.53 -1.43 0.81", "H -0.03 -2.91 0.81", "N -0.05 3.08 -0.20", "N -2.63 1.58 -0.20", "N -0.91 1.58 -2.51", "H -0.04 3.07 0.81", "H -2.64 1.57 0.81", "H 2.60 1.67 0.81", "H -2.75 -1.42 0.81"]}, "run_times": ["the ground state of a slab in VASP, in PBEsol and then RPBE and then r²SCAN (121 atoms): 2,136 s on 16 vCPUs (Intel Xeon).", "a core hole of a slab in VASP, in PBEsol and then RPBE and then r²SCAN (121 atoms): 3,844 s on 16 vCPUs (AMD EPYC)."]}